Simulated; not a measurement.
{"formula": "Sr4GaSn3", "space_group": "Pmm2", "property": "optical response and colour of a metal", "method": {"name": "r²SCAN", "program": "dft", "known_error": "In our tests on 21 metals, its reflectance near 633 nm missed the measured one by 4 percentage points in the median, but by 19 to 28 in copper, TiN and AuAl₂, and in an earlier test by 38 in VN."}, "notes": ["The spectrum is that of independent particles, without local fields or spin–orbit coupling. The free electrons' damping isn't calculated, but taken as 0.1 eV. The transitions between bands are smeared by 0.1 eV, and their lifetimes, which would smooth peaks and dips, are left out.", "A reflectance is a flat surface's at normal incidence, and the colour is that of its mirror reflection in daylight. They and ε are means over polarisations. The film is free-standing and has that mean ε, and the sunlight is AM1.5G. The sphere is far smaller than the wavelength, and a value for a range is a mean over photon energy.", "The lowest plasmon is taken as the first energy at which ε₁ rises through zero with an ε₂ under 2, or under 5 if that zero is sharp. The strongest peak of energy loss can lie far higher. Over 8 eV ε₁ often grazes zero, so the plasmon can be many eV wide, and another zero could have counted. Its energy hasn't been tested against measurement."], "values": {"unscreened_plasma_energy_of_free_electrons_eV": 2.09, "least_unscreened_plasma_energy_over_polarisations_eV": 0.61, "polarisation_of_plasmon_and_onset": "along b", "lowest_plasmon_eV": 11.04, "interband_onset_eV": null, "reflectance_percent": {"450 nm": 44, "550 nm": 46, "633 nm": 42, "650 nm": 41}, "permittivity_at_633_nm": {"ε1": 11, "ε2": 14}, "interband_ε2": {"0.5 eV": 6.0, "0.75 eV": 6.6, "1 eV": 11, "1.25 eV": 8.6, "1.5 eV": 10, "2 eV": 14, "3 eV": 11, "5 eV": 5.2}, "colour_CIELAB": {"L*": 73, "a*": -4, "b*": 2, "C*": 4}, "sunlight_absorbed_by_an_opaque_piece_percent": 58, "daylight_through_a_10_nm_film_percent": 27, "width_of_hyperbolic_range_eV": 0.43, "absorption_of_a_small_sphere_in_water_um2_per_um3": {"400 to 700 nm": 13, "700 to 1350 nm": 5.3}, "mean_interband_ε2_from_800_to_2500_nm": 8.5}, "structure": {"cell": {"a": 4.531, "b": 4.996, "c": 12.02}, "sites": [["Sr", "1a", 0, 0, 0], ["Sr", "1b", 0, 0.5, 0.4898], ["Sr", "1c", 0.5, 0, 0.7189], ["Sr", "1d", 0.5, 0.5, 0.2235], ["Ga", "1a", 0, 0, 0.2833], ["Sn", "1b", 0, 0.5, 0.7807], ["Sn", "1c", 0.5, 0, 0.4268], ["Sn", "1d", 0.5, 0.5, 0.9354]], "relaxed_in": "r²SCAN", "starting_structure": "a calculated one from the Materials Project"}, "ground_state": {"method": "r²SCAN", "program": "dft", "energy_above_hull_meV_per_atom": 15, "magnetic_order": "none"}, "notes_on_the_results": {"notes": ["The free electrons' plasma energy is 2.09 eV (1.9 along a, 3.0 along b and 0.6 along c). The plasmon is given for light polarised along b, where the crystal conducts best. That polarisation's ε₁ first rises through zero at 1.02 eV, but with an ε₂ of 5.0 that is too damped to count as a plasmon. With such a loss a zero counts only if its width is under a fifth of its energy, and this one's width is 0.60 eV. The lowest zero that is sharp, or has little loss, is the plasmon at 11.04 eV.", "Up to 8 eV, the mean ε₂ of the transitions between bands has a local peak of 17 at 2.3 eV. For light polarised along b, the ε₂ of the transitions between bands is already over 1 at 0.3 eV, the lowest energy that is looked at, so no onset is given. A clear window, in which it stays under 1 just above the plasmon, is looked for only where the plasmon lies under 5 eV.", "At 633 nm, by axis, ε is 5.8 + 24i along a, 9.1 + 5.5i along b and 17 + 12i along c. Depending on the polarisation, it reflects 53% along a, 30% along b and 43% along c, a contrast of 23 points.", "The absorption of a small sphere of it in water has no strong, clear peak between 0.5 and 5 eV, but rises to 93 μm² per μm³ by 5 eV. The sphere's plasmon needs ε₁ near −3.5 and a small ε₂.", "From 0.3 eV, the lowest energy that is looked at, to 0.73 eV the crystal is hyperbolic: ε₁ is negative for one polarisation and positive for another, and in both larger in size than ε₂. The loss matters least at 0.43 eV, where ε is 1.2 + 8.6i along a, −39 + 17i along b and 21 + 8.9i along c. Its upper end is set by the negative ε₁, and just beyond it ε is −5.7 + 5.9i along b."]}, "run_times": {"this_property": ["r²SCAN single point with independent-particle optics (8 atoms, 240 k-points, 93 empty bands, k·p interpolation between the k-points): 43 min on 4 vCPUs (Intel Xeon 6975P-C)."]}}